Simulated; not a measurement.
{"formula": "Mg4Pt3Zn", "space_group": "I4/mmm", "property": "plasma frequency and Fermi velocity", "method": {"name": "r²SCAN", "program": "The DFT code and BoltzTraP2 26.3.1", "known_error": "In our tests on 28 metals, its plasma frequencies missed the measured ones by 13% in the median and were mostly too high, most of all in the magnets Fe and FeSn, at 1.7 and 2.6 times the measured."}, "notes": ["BoltzTraP2 interpolated the bands from 1066 irreducible k-points. The sums over the Fermi surface are at 300 K, without spin–orbit coupling. The plasma frequency is Drude's, unscreened. All electrons are taken to have one mean free path λ, which isn't calculated. Correlations that make electrons heavier are left out."], "values": {"plasma_frequency_eV": 6.29, "rms_fermi_velocity_1e5_m_per_s": 9.06, "resistivity_times_mean_free_path_1e-16_ohm_m2": 12.0, "lowest_plasma_frequency_eV": 5.96, "highest_plasma_frequency_eV": 6.9, "resistivity_times_mean_free_path_along_best_axis_1e-16_ohm_m2": 10.7, "resistivity_times_mean_free_path_along_worst_axis_1e-16_ohm_m2": 12.7}, "structure": {"cell": {"a": 4.235, "c": 14.104}, "sites": [["Mg", "8g", 0, 0.5, 0.1291], ["Pt", "2a", 0, 0, 0], ["Pt", "4e", 0, 0, 0.2516], ["Zn", "2b", 0, 0, 0.5]], "relaxed_in": "r²SCAN", "starting_structure": "a calculated one from the Alexandria database"}, "ground_state": {"method": "r²SCAN", "program": "dft", "energy_above_hull_meV_per_atom": 44, "magnetic_order": "none"}, "notes_on_the_results": {"notes": ["The plasma frequency is 5.96 eV in the ab plane and 6.90 along c, with a root mean square of 6.29. On their own k-mesh, these sums have 0.29 states per eV and atom at the Fermi level.", "The resistivity times λ is 12.7 × 10⁻¹⁶ Ω m² in the ab plane and 10.7 along c, with a harmonic mean of 12.0."]}, "run_times": {"this_property": ["r²SCAN single point with band energies, 2 runs (8 atoms, 400 k-points): 15 s (bands at 65 k-points) and 20 s (bands at 161 k-points) on 4 vCPUs (AMD EPYC).", "r²SCAN single point with band energies, 5 runs (8 atoms, 400 k-points): from 9 s (bands at 387 k-points) to 16 s (bands at 1,066 k-points) on 16 vCPUs (AMD EPYC), summing to 60 s.", "BoltzTraP2, band interpolation and Boltzmann transport, 4 runs (8 atoms, 7 bands): from 10 s (387 irreducible k-points) to 21 s (1,066 irreducible k-points) on 4 vCPUs (AMD EPYC), summing to 55 s.", "Together these used 22 vCPU-minutes."]}}